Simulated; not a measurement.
{"material": "amorphous Hf₀.₉Zr₀.₁O₂ on GaN", "family": "amorphous insulators on GaN and silicon carbide", "design": {"channel": "GaN", "host": "Hf", "guest": "Zr", "share": 0.1, "nitrogen": 0}, "what": "one cell of amorphous Hf₀.₉Zr₀.₁O₂", "formula": "Hf30Zr3O66", "method": "Quenched from the melt with the learned potential PET-MAD, which also gave the vibrations, and relaxed with its cell in r²SCAN (our DFT code). The gap with vibrations is from one snapshot, so its difference from the gap at rest is noisy. A gap is at Γ. It passes over one filled level for every 20 anions, and up to as many empty ones that are spread over fewer than ten atoms. The optical permittivity is from r²SCAN in VASP.", "check_against_measurements": {"summary": "Barriers for holes were compared with 18 photoemission values from three groups, mostly of simple oxides on GaN. A change of insulator within one group's values was 0.63 eV off, against 1.03 eV for predicting no change, but among the metal oxides alone it was hardly better than predicting no change. Barriers for electrons failed the same check (1.6 eV off, no better than no change), and oxynitrides, the interface's own dipole and the other properties are unchecked.", "properties": {"barrier for holes": {"bar": "missed, with an error in a change of 0.63 eV, where 0.5 was allowed and predicting no change gives 1.03", "least_change_taken_as_resolved": "0.65 eV"}}, "failed": {"barrier for electrons": "an error in a change of 1.63 eV, against a bar of 0.50 and 1.60 for predicting no change"}}, "known_limit": "Against 12 measured cases on GaN and SiC, ten of this method's conduction edges were within about 0.8 eV, as often high as low. MgO's was about 3 eV too low, and that of an oxide of Al and Ti 1.5 eV too high. So a change in the barrier for electrons between insulators was no better than predicting none.", "caveats": ["By our own rule, a cell is partly crystallised if its cations' strongest Bragg peak is over half a perfect crystal's. Glassy ones have 0.15 to 0.4 of it, and some lie between.", "The hybrid's gaps of these glasses can miss those of real films by about 2 eV either way. Silica's is 9.9 eV against a measured 8.9 (Afanas'ev and Stesmans, 2000), and MgO's barriers on GaN are 2.3 eV for holes and 0.1 for electrons, against a measured 1.2 and 2.8 (Supardan and colleagues, 2019)."], "quench_ps": 14.1, "partly_crystallised": false, "density_g_cm3": 8.722, "optical_permittivity_zz": 4.26, "gap_ev": {"r2scan": 4.559, "hse06": 5.656, "dielectric_dependent_pbe0": 6.276, "dielectric_dependent_pbe0_with_vibrations": 6.13}, "cations": {"Hf": {"anions_around": 6.4, "median_bond_angstrom": 2.102}, "Zr": {"anions_around": 6.0, "median_bond_angstrom": 2.092}}, "largest_force_left_ev_angstrom": 0.019, "structure_from_learned_potential": {"lattice_angstrom": [[10.855, 0.0, 0.0], [0.0, 10.855, 0.0], [0.0, 0.0, 10.855]], "sites_fractional": [["O", 0.7249, 0.1536, 0.1879], ["Hf", 0.2536, 0.4553, 0.6692], ["O", 0.0179, 0.4004, 0.1493], ["O", 0.668, 0.6705, 0.0995], ["Hf", 0.5599, 0.0447, 0.2005], ["Zr", 0.0544, 0.8607, 0.6991], ["O", 0.385, 0.3071, 0.7277], ["Hf", 0.5968, 0.6553, 0.2702], ["O", 0.0551, 0.7471, 0.8453], ["O", 0.9898, 0.0345, 0.6491], ["Hf", 0.4648, 0.3467, 0.3769], ["O", 0.4642, 0.9158, 0.2949], ["O", 0.4091, 0.076, 0.7776], ["O", 0.9053, 0.1508, 0.9629], ["O", 0.3828, 0.0511, 0.1164], ["Hf", 0.8036, 0.9858, 0.61], ["Hf", 0.1231, 0.4333, 0.9865], ["Hf", 0.7731, 0.4347, 0.5107], ["O", 0.8736, 0.9304, 0.4337], ["Hf", 0.5168, 0.1678, 0.6546], ["O", 0.6371, 0.3458, 0.4331], ["O", 0.2773, 0.6348, 0.5733], ["O", 0.3089, 0.2458, 0.3075], ["Hf", 0.8293, 0.0847, 0.3351], ["O", 0.4808, 0.339, 0.9861], ["O", 0.8616, 0.8419, 0.715], ["O", 0.159, 0.1889, 0.132], ["O", 0.3915, 0.4399, 0.517], ["O", 0.5182, 0.7657, 0.6687], ["O", 0.8429, 0.6083, 0.821], ["O", 0.7864, 0.0841, 0.7706], ["O", 0.9175, 0.6235, 0.0769], ["Hf", 0.8976, 0.5075, 0.2449], ["O", 0.6468, 0.0312, 0.3685], ["O", 0.4299, 0.7191, 0.1422], ["O", 0.2172, 0.9774, 0.3333], ["O", 0.9766, 0.6534, 0.3313], ["O", 0.9131, 0.3911, 0.3875], ["O", 0.8791, 0.3481, 0.6636], ["Zr", 0.6502, 0.2935, 0.0836], ["Hf", 0.3413, 0.2362, 0.0941], ["Hf", 0.2396, 0.1713, 0.7894], ["Hf", 0.1334, 0.318, 0.2752], ["O", 0.7007, 0.7954, 0.3233], ["O", 0.1458, 0.5156, 0.8159], ["O", 0.1254, 0.3047, 0.7031], ["Hf", 0.847, 0.7424, 0.4378], ["O", 0.6163, 0.0184, 0.6106], ["Hf", 0.3975, 0.8931, 0.7309], ["Hf", 0.2978, 0.8854, 0.207], ["O", 0.9169, 0.9073, 0.0081], ["O", 0.7051, 0.3964, 0.9167], ["O", 0.1715, 0.6104, 0.0582], ["O", 0.4676, 0.5034, 0.2651], ["O", 0.4005, 0.5401, 0.754], ["O", 0.6272, 0.9351, 0.0674], ["O", 0.1411, 0.0579, 0.8861], ["Hf", 0.2837, 0.0956, 0.4491], ["Hf", 0.7655, 0.9952, 0.9403], ["O", 0.5097, 0.2401, 0.2011], ["O", 0.2385, 0.2946, 0.9327], ["O", 0.4988, 0.7061, 0.4244], ["Hf", 0.7149, 0.7077, 0.7201], ["O", 0.6299, 0.5359, 0.6362], ["O", 0.2618, 0.4059, 0.1321], ["O", 0.1053, 0.2065, 0.4211], ["O", 0.71, 0.8092, 0.5566], ["Hf", 0.1393, 0.641, 0.4498], ["Zr", 0.5276, 0.4209, 0.8186], ["O", 0.0877, 0.5026, 0.5764], ["O", 0.398, 0.9598, 0.5348], ["O", 0.6778, 0.844, 0.8589], ["O", 0.4443, 0.1928, 0.4896], ["O", 0.2387, 0.7241, 0.3014], ["Hf", 0.9741, 0.5039, 0.7302], ["O", 0.6343, 0.2895, 0.7235], ["Hf", 0.0216, 0.202, 0.5811], ["O", 0.7528, 0.4417, 0.1412], ["Hf", 0.4635, 0.6099, 0.5784], ["O", 0.0331, 0.7673, 0.5379], ["O", 0.6714, 0.1645, 0.9533], ["O", 0.8484, 0.161, 0.5038], ["O", 0.1477, 0.8897, 0.0916], ["O", 0.8515, 0.6004, 0.5845], ["Hf", 0.5575, 0.8909, 0.4623], ["Hf", 0.3007, 0.581, 0.1978], ["Hf", 0.0405, 0.7541, 0.0189], ["Hf", 0.7655, 0.5612, 0.9848], ["O", 0.4039, 0.8343, 0.9032], ["Hf", 0.0431, 0.059, 0.0531], ["O", 0.7438, 0.5687, 0.3641], ["O", 0.963, 0.0739, 0.2195], ["O", 0.1877, 0.491, 0.3349], ["O", 0.9533, 0.3962, 0.893], ["O", 0.2323, 0.8588, 0.6962], ["Hf", 0.8117, 0.259, 0.838], ["O", 0.6054, 0.6148, 0.8797], ["Hf", 0.5496, 0.7747, 0.9844], ["O", 0.2043, 0.1129, 0.6112]]}, "structure_after_r2scan": {"lattice_angstrom": [[10.907, 0.022, -0.039], [0.022, 10.672, 0.165], [-0.039, 0.165, 10.935]], "sites_fractional": [["O", 0.7321, 0.1361, 0.1784], ["Hf", 0.2527, 0.4572, 0.6701], ["O", 0.0213, 0.403, 0.143], ["O", 0.6641, 0.6593, 0.0986], ["Hf", 0.5646, 0.0386, 0.2052], ["Zr", 0.0499, 0.8562, 0.6925], ["O", 0.3859, 0.3068, 0.7289], ["Hf", 0.5937, 0.6591, 0.2687], ["O", 0.0435, 0.764, 0.8561], ["O", 0.9882, 0.0327, 0.6437], ["Hf", 0.4616, 0.3437, 0.3778], ["O", 0.4616, 0.9201, 0.3056], ["O", 0.4051, 0.0687, 0.7811], ["O", 0.8978, 0.1542, 0.9689], ["O", 0.3897, 0.0506, 0.1171], ["Hf", 0.7996, 0.9912, 0.6072], ["Hf", 0.1268, 0.4376, 0.9822], ["Hf", 0.7752, 0.4293, 0.504], ["O", 0.8795, 0.9352, 0.4243], ["Hf", 0.5122, 0.1692, 0.6618], ["O", 0.633, 0.3457, 0.4355], ["O", 0.2757, 0.6315, 0.5653], ["O", 0.3094, 0.2415, 0.3039], ["Hf", 0.8353, 0.0949, 0.3362], ["O", 0.4884, 0.3422, 0.9868], ["O", 0.8592, 0.8384, 0.7067], ["O", 0.1721, 0.1843, 0.1197], ["O", 0.394, 0.4376, 0.5167], ["O", 0.5187, 0.7683, 0.6626], ["O", 0.842, 0.6051, 0.8159], ["O", 0.7934, 0.0778, 0.7727], ["O", 0.9148, 0.6268, 0.0747], ["Hf", 0.9009, 0.5057, 0.2406], ["O", 0.651, 0.0355, 0.3763], ["O", 0.4316, 0.7263, 0.1467], ["O", 0.2173, 0.9814, 0.3365], ["O", 0.9739, 0.6564, 0.3255], ["O", 0.9105, 0.3848, 0.3844], ["O", 0.8812, 0.3437, 0.6626], ["Zr", 0.6562, 0.2877, 0.079], ["Hf", 0.3516, 0.2412, 0.0941], ["Hf", 0.2401, 0.1706, 0.7951], ["Hf", 0.1238, 0.2926, 0.2628], ["O", 0.7012, 0.7993, 0.3145], ["O", 0.1434, 0.5244, 0.8096], ["O", 0.1259, 0.3045, 0.7081], ["Hf", 0.845, 0.743, 0.4315], ["O", 0.6131, 0.0194, 0.6185], ["Hf", 0.3904, 0.8859, 0.7301], ["Hf", 0.2984, 0.8906, 0.2115], ["O", 0.9128, 0.9144, 0.0337], ["O", 0.7099, 0.3943, 0.9143], ["O", 0.1711, 0.6154, 0.0563], ["O", 0.4635, 0.5042, 0.267], ["O", 0.3992, 0.543, 0.7518], ["O", 0.6224, 0.9296, 0.0677], ["O", 0.13, 0.0679, 0.8945], ["Hf", 0.2811, 0.0955, 0.4564], ["Hf", 0.7625, 0.993, 0.9473], ["O", 0.5193, 0.2369, 0.2031], ["O", 0.2461, 0.3014, 0.9289], ["O", 0.505, 0.7064, 0.4257], ["Hf", 0.7128, 0.7082, 0.7178], ["O", 0.6256, 0.5338, 0.6429], ["O", 0.2627, 0.4059, 0.128], ["O", 0.1158, 0.213, 0.433], ["O", 0.7117, 0.8131, 0.5498], ["Hf", 0.1358, 0.6345, 0.4427], ["Zr", 0.5328, 0.4257, 0.815], ["O", 0.0857, 0.4958, 0.5723], ["O", 0.392, 0.9548, 0.5402], ["O", 0.6835, 0.8399, 0.863], ["O", 0.4409, 0.1897, 0.4955], ["O", 0.238, 0.7242, 0.3009], ["Hf", 0.9734, 0.5024, 0.7258], ["O", 0.635, 0.2872, 0.7251], ["Hf", 0.0249, 0.206, 0.5847], ["O", 0.7615, 0.4324, 0.1368], ["Hf", 0.4624, 0.6077, 0.5761], ["O", 0.03, 0.7592, 0.5357], ["O", 0.6672, 0.1604, 0.947], ["O", 0.8465, 0.1662, 0.5036], ["O", 0.1455, 0.8987, 0.1001], ["O", 0.8461, 0.5959, 0.5787], ["Hf", 0.5536, 0.8939, 0.4701], ["Hf", 0.2957, 0.5781, 0.2001], ["Hf", 0.0402, 0.7606, 0.0272], ["Hf", 0.7676, 0.56, 0.9822], ["O", 0.4028, 0.8229, 0.9005], ["Hf", 0.0405, 0.0669, 0.0572], ["O", 0.7446, 0.5666, 0.3579], ["O", 0.9809, 0.1406, 0.233], ["O", 0.1791, 0.4862, 0.3276], ["O", 0.9581, 0.3944, 0.8887], ["O", 0.2266, 0.8428, 0.7024], ["Hf", 0.812, 0.2568, 0.8339], ["O", 0.6055, 0.6127, 0.8783], ["Hf", 0.549, 0.7715, 0.9855], ["O", 0.2039, 0.1081, 0.6213]]}, "run_times": ["r²SCAN and HSE06 on the channel's crystal in our DFT code (4 atoms): 11 s on 16 vCPUs (Intel Xeon).", "melt, quench and vibrations of the glass with PET-MAD, 6 runs (99 atoms): 1,699 to 2,197 s each on 4 vCPUs (AMD EPYC).", "r²SCAN relaxation of the glass in our DFT code, 6 runs (99 atoms): 256 to 1,039 s each on 16 vCPUs (AMD EPYC, Intel Xeon).", "levels of the glass in our DFT code, once with HSE06 and twice with dielectric-dependent PBE0, 6 runs (99 atoms): 452 to 1,726 s each on 16 vCPUs (AMD EPYC, Intel Xeon).", "melt and quench of the insulator on the channel with PET-MAD, 10 runs (282 atoms): 1,193 to 2,092 s each on 16 vCPUs (AMD EPYC).", "r²SCAN relaxation of the stack in our DFT code, 10 runs (372 atoms): 417 to 1,278 s each on 16 vCPUs (AMD EPYC, Intel Xeon)."]}